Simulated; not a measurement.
{"conductor": "Al3Sc (L12)", "grain_boundary": "asymmetric 35.4° boundary (1 -4 1)/(-11 -4 5) (Σ27)", "guest": "S", "series": ["1.88 guests per nm² at the asymmetric 35.4° boundary (1 -4 1)/(-11 -4 5) (Σ27) of Al3Sc (L12)"], "method_of_the_energies": "Plane-wave PAW DFT in our DFT code, at 0 K, without vibrations or spin–orbit coupling. The periodic cell has 388 atoms, and two boundaries about 16 Å apart, which an inversion makes alike. r²SCAN relaxed its atoms (to 0.015 eV/Å, on a coarser mesh, and without the program's test for saddles) and its third vector. The energies are single points on a mesh of 10 k-points in the whole zone, in a single layer along the normal, with a Gaussian smearing of 0.15 eV extrapolated to none, and with the search for lower electronic states on. Those in PBEsol and RPBE are on r²SCAN's structures, scaled evenly to each method's own bulk volume. The plane waves fade out smoothly around 540 eV in r²SCAN, 510 eV in PBEsol and 510 eV in RPBE. The segregation energy is the mean cost of moving a guest to the boundary from the perfect crystal, so a negative one favours the boundary. In the perfect crystal the guest is taken as an added atom, and has the lowest of 3 forms that r²SCAN relaxed, in holes that a learned potential proposed. That cell is fixed, and has 144 sites and 56 k-points. Any of the host's formula units that are gained or lost count at the bulk's energy. The clean boundary has the same cutoffs and k-points.", "method_of_the_resistance": "Landauer transmission at zero bias between two semi-infinite perfect crystals, from plane-wave PAW DFT in our DFT code, in r²SCAN, PBEsol and LAK (the meta-GGA of Lebeda, Aschebrock and Kümmel), all on one structure. The junction's potential comes from a slab of 570 atoms, with about 15 Å or more of each crystal, k-points that span 38 Å or more, a Gaussian smearing of 0.1 eV and no search for lower electronic states. Each crystal's potential comes from a bulk run of its own. The plane waves fade out smoothly around 540 eV in r²SCAN, 510 eV in PBEsol and 570 eV in LAK. The conductance per area, G, is averaged over the electrons' energies at 300 K, with the atoms at rest, and is summed over 26 inequivalent k-points in r²SCAN, on a fixed mesh of 8×6. With G₁ and G₂ the perfect crystals' ballistic conductances, the specific resistance is 1/G − (1/G₁ + 1/G₂)/2, a formula that takes the arriving electrons' directions to be randomised. 1 fΩ m² is 10⁻¹⁵ Ω m². The junction is one boundary of the periodic cell, cut midway to the next on each side, and not relaxed again. The program's second, refined self-consistent run was left out.", "structure_found_by": "The clean boundary is the lowest that r²SCAN relaxed after a search on learned potentials. Each of its repeats was given 4 guests. 4 independent searches, and one more from their best, made 7,281 trials on the learned NEP89 and PET-MAD-XS, many with annealing, that varied the guests' places and the host's atoms. The learned PET-MAD ranked the best, and another learned potential annealed the lowest again. r²SCAN relaxed 21 candidates, and this is the lowest that ended soundly, as the relaxation's mesh ranked them. No larger repeat was tried, and the search kept the boundary to a layer about 10 Å thick. The host could rebuild, so the added resistance includes any change of the host's own form, and the segregation energy any gain that the clean boundary's search had missed.", "tests": "For three lone O and C atoms at such boundaries in Ru and Cu, finer meshes at the boundary changed the segregation energy by at most 0.025 eV (2.5%). A finer sum over k-points, with 15 Å of each crystal in place of 11, changed the added resistance by at most 3% of itself. Thicker grains weren't tested with a guest. Without one, grains about 1.7 times as thick changed the resistance by 7% in MoSi2, by 4% in Cu and by under 2% in seven other conductors. On 15 ordered grain boundaries in 11 conductors, 25 Å of each crystal in the slab changed the resistance by at most 0.5%. As a second code, SIESTA with TBtrans repeated 21 of our smaller general boundaries and faults in PBEsol, on the same structures and by the same formula. Of those, 9 had guests, and all were drawn at random. Our DFT code's whole resistance differed from SIESTA's by a median 0.9%, and by at most 19%.", "lab_check": "We found no usable measurement of what a known amount of an impurity adds to a boundary's resistance. On elemental metals' clean boundaries this method missed its lab check, as in earlier studies, since real polycrystals resisted up to several times as much. These energies haven't been compared with measurements.", "geometry": {"chosen": "At random, from the boundaries with unlike planes on the two sides that fit a small periodic cell, are turned by over 15° and lie over 10° from a symmetric one, leaving out those near Σ3 to Σ11. It stands for a general boundary, but isn't a draw from a real film's.", "lower grain": {"plane": "(1 -4 1)", "along_x": "[-1 -1 -3]"}, "upper grain": {"plane": "(-11 -4 5)", "along_x": "[-1 -1 -3]"}, "disorientation_deg": 35.4, "that_smallest_equivalent_rotation's_axis_from_the_boundary's_normal_deg": 18, "sigma": 27, "largest_strain_of_either_grain_in_the_plane_percent": 0.0, "r²SCAN_lattice_constants_A": [4.087, 4.087, 4.087]}, "doubts": ["Some of these results are doubtful; see the notes after them."], "guests_per_nm2": 1.88, "resistance": {"r²SCAN": {"specific_resistance_fOhm_m2": 2.01, "conductance_per_fOhm_m2": 0.2656, "perfect_crystal's_ballistic_conductance_per_fOhm_m2": {"lower grain": 0.577, "upper grain": 0.565}, "percent_of_channels_reflected": {"lower grain": 54.0, "upper grain": 52.9}, "percent_that_must_reflect_for_want_of_a_channel_at_the_same_wavevector_of_this_cell": {"lower grain": 6.0, "upper grain": 4.0}, "change_in_the_resistance_on_every_other_k_point_percent": 0.0}, "PBEsol": {"specific_resistance_fOhm_m2": 1.95, "conductance_per_fOhm_m2": 0.2706, "perfect_crystal's_ballistic_conductance_per_fOhm_m2": {"lower grain": 0.579, "upper grain": 0.568}, "percent_of_channels_reflected": {"lower grain": 53.3, "upper grain": 52.3}, "percent_that_must_reflect_for_want_of_a_channel_at_the_same_wavevector_of_this_cell": {"lower grain": 6.0, "upper grain": 4.0}, "change_in_the_resistance_on_every_other_k_point_percent": 0.2}, "LAK": {"specific_resistance_fOhm_m2": 2.05, "conductance_per_fOhm_m2": 0.2624, "perfect_crystal's_ballistic_conductance_per_fOhm_m2": {"lower grain": 0.576, "upper grain": 0.563}, "percent_of_channels_reflected": {"lower grain": 54.5, "upper grain": 53.4}, "percent_that_must_reflect_for_want_of_a_channel_at_the_same_wavevector_of_this_cell": {"lower grain": 6.0, "upper grain": 4.0}, "change_in_the_resistance_on_every_other_k_point_percent": -0.4}}, "its_range_across_methods_as_percent_of_their_mean": 5.1, "resistivity_that_one_such_boundary_across_a_line_every_10_nm_would_add_uOhm_cm": {"r²SCAN": 20.1, "PBEsol": 19.5, "LAK": 20.5}, "the_clean_boundary": {"r²SCAN_energy_J_m2": 1.17, "specific_resistance_fOhm_m2": {"r²SCAN": 1.77, "PBEsol": 1.74, "LAK": 1.78}}, "added_resistance": {"fOhm_m2": {"r²SCAN": 0.25, "PBEsol": 0.21, "LAK": 0.27}, "as_percent_of_the_clean": {"r²SCAN": 13.9, "PBEsol": 12.0, "LAK": 15.2}, "agreement": "Every method has the resistance rise.", "fOhm_m2_on_every_other_k_point": {"r²SCAN": 0.25, "PBEsol": 0.21, "LAK": 0.27}}, "the_boundary": {"about": "In r²SCAN, against the perfect crystal with as many atoms. An atom is disturbed if its dozen or so nearest neighbours lie, as a root mean square, over 0.29 Å from their places on either side, where one of the wrong element counts as missing. Those counts, the distances and the holes are of the host's atoms alone. A guest's neighbours reach to 1.25 times its shortest bond to another element, allowing for the atoms' sizes.", "guests": [{"height_over_the_boundary's_plane_A": 0.7, "neighbours_A": [["Al", 2.39], ["Al", 2.44], ["Sc", 2.49], ["Sc", 2.52], ["Sc", 2.58], ["Sc", 2.76]], "Voronoi_volume_A3": 16.6}, {"height_over_the_boundary's_plane_A": -0.5, "neighbours_A": [["Al", 2.32], ["Al", 2.53], ["Sc", 2.53], ["Sc", 2.65], ["Sc", 2.67]], "Voronoi_volume_A3": 19.3}, {"height_over_the_boundary's_plane_A": -0.4, "neighbours_A": [["Al", 2.34], ["Sc", 2.55], ["Sc", 2.59], ["Sc", 2.78]], "Voronoi_volume_A3": 20.4}, {"height_over_the_boundary's_plane_A": 0.0, "neighbours_A": [["Al", 2.3], ["Sc", 2.52], ["Sc", 2.57], ["Al", 2.6], ["Sc", 2.64]], "Voronoi_volume_A3": 18.6}], "the_guest_in_the_bulk": {"sort": "an added atom", "neighbours_A": [["Al", 2.22], ["Al", 2.51], ["Al", 2.52], ["Al", 2.53], ["Al", 2.53], ["Sc", 2.89], ["Sc", 2.9], ["Sc", 2.91], ["Sc", 2.92]], "Voronoi_volume_A3": 14.3}, "host's_atoms_gained_by_each_repeat": -4, "with_the_guests": {"repeat's_area_A2": 212.6, "excess_volume_A3_per_A2": 0.78, "disturbed_atoms_per_nm2": 32.5, "thickness_of_their_layer_A": 7.7, "change_in_pairs_within_3.49_A_per_nm2": {"Al–Al": -10.8, "Al–Sc": -14.6, "Sc–Sc": 1.4}, "shortest_distances_A": {"Al–Al": {"here": 2.53, "in_the_bulk": 2.89}, "Al–Sc": {"here": 2.75, "in_the_bulk": 2.89}, "Sc–Sc": {"here": 3.26, "in_the_bulk": 4.09}}, "roomiest_hole's_distance_to_its_atoms_A": {"here": 2.88, "in_the_bulk": 2.04}}, "clean": {"repeat's_area_A2": 212.6, "excess_volume_A3_per_A2": 0.44, "disturbed_atoms_per_nm2": 32.5, "thickness_of_their_layer_A": 7.0, "change_in_pairs_within_3.49_A_per_nm2": {"Al–Al": -8.9, "Al–Sc": -9.4, "Sc–Sc": 3.3}, "shortest_distances_A": {"Al–Al": {"here": 2.54, "in_the_bulk": 2.89}, "Al–Sc": {"here": 2.73, "in_the_bulk": 2.89}, "Sc–Sc": {"here": 3.22, "in_the_bulk": 4.09}}, "roomiest_hole's_distance_to_its_atoms_A": {"here": 2.42, "in_the_bulk": 2.04}}}, "structure": {"repeat_in_the_plane_A": [[13.5538, 0.0, 0.0], [-6.1608, 15.6828, 0.0]], "lower_crystal": {"fills_the_heights_below_A": -0.241, "vectors_A": [[2.4643, 5.2276, 0.0], [-11.0895, 5.2276, 0.0], [-3.6965, -1.4521, 0.9632]], "atoms_A": [["Sc", -0.616, 6.68, -0.963], ["Al", -3.08, 6.244, -2.408], ["Al", -3.08, 7.841, 0.0], ["Al", -1.848, 8.858, -2.408]]}, "atoms_between_A": [["Al", -0.599, 13.081, -0.034], ["Sc", -1.834, 10.47, -0.032], ["Al", -3.08, 7.841, 0.0], ["Sc", 6.777, 0.0, 0.0], ["Sc", 9.227, 5.213, 0.032], ["Al", 7.992, 2.601, 0.034], ["Al", 3.096, 9.746, 0.448], ["Al", 4.324, 12.361, 0.469], ["Al", 5.548, 14.964, 0.481], ["Al", 1.843, 7.109, 0.481], ["Al", -0.62, 1.881, 0.489], ["Al", 0.612, 4.494, 0.498], ["Al", -4.311, 11.626, 0.935], ["Sc", 8.007, 8.995, 0.95], ["Sc", -3.06, 14.234, 0.962], ["Al", 6.764, 6.379, 0.967], ["Al", 4.311, 1.152, 0.98], ["Sc", 5.523, 3.76, 0.98], ["Al", 0.63, 10.908, 1.418], ["Al", -0.623, 8.279, 1.436], ["Al", -1.848, 5.668, 1.45], ["Al", 1.856, 13.517, 1.454], ["Al", 9.237, 0.439, 1.463], ["Al", 10.455, 3.033, 1.462], ["Sc", 4.295, 7.552, 1.912], ["Al", 5.548, 10.156, 1.929], ["Sc", 6.785, 12.794, 1.935], ["Sc", 1.842, 2.316, 1.939], ["Al", -5.524, 15.401, 1.953], ["Al", 3.074, 4.914, 2.011], ["Al", -3.07, 9.443, 2.37], ["Al", -1.814, 12.063, 2.38], ["Al", 9.223, 6.821, 2.396], ["Al", -0.6, 14.694, 2.441], ["Al", 7.96, 4.197, 2.462], ["Al", 6.763, 1.608, 2.464], ["Al", 1.841, 8.761, 2.805], ["Sc", 3.087, 11.348, 2.856], ["Al", -0.624, 3.487, 2.898], ["Sc", 0.594, 6.104, 2.907], ["Sc", 11.717, 0.864, 2.912], ["Al", 4.325, 13.945, 2.926], ["Al", 7.996, 10.582, 3.309], ["Al", -4.283, 13.227, 3.357], ["Al", 6.755, 7.96, 3.359], ["Al", 5.546, 5.382, 3.376], ["Al", 4.298, 2.695, 3.418], ["Al", 3.103, 0.14, 3.441], ["Sc", 10.436, 4.668, 3.81], ["Sc", -0.632, 9.889, 3.818], ["Sc", 1.871, 15.096, 3.876], ["Al", -1.836, 7.26, 3.896], ["Al", 9.209, 2.035, 3.897], ["Al", 0.669, 12.476, 3.924], ["Al", 3.037, 6.595, 4.275], ["Al", 5.505, 11.698, 4.322], ["Al", 4.265, 9.131, 4.323], ["Al", 0.672, 1.298, 4.371], ["Al", 6.782, 14.388, 4.38], ["Al", 1.699, 3.88, 4.465], ["Sc", 9.273, 8.425, 4.722], ["Al", -3.076, 11.034, 4.726], ["Sc", -1.8, 13.587, 4.805], ["Al", 7.999, 5.847, 4.878], ["Al", 5.58, 0.559, 4.892], ["Sc", 6.674, 3.243, 5.019], ["Al", 0.665, 7.847, 5.174], ["Al", 11.763, 2.554, 5.266], ["Al", 1.848, 10.333, 5.293], ["Al", -0.716, 5.175, 5.34], ["Al", 4.332, 15.573, 5.364], ["Al", 3.115, 12.908, 5.383], ["Al", 4.086, 4.43, 5.45], ["Sc", 8.005, 12.166, 5.638], ["Al", 6.744, 9.525, 5.666], ["Al", -4.252, 14.76, 5.876], ["Sc", 5.435, 6.949, 5.917], ["Sc", 3.159, 1.733, 6.069], ["Al", 9.212, 3.613, 6.19], ["Al", -0.609, 11.276, 6.274], ["Al", 7.992, 0.992, 6.317], ["Al", 0.726, 14.026, 6.371], ["Al", 10.415, 6.169, 6.397], ["Al", -1.821, 8.724, 6.522], ["Al", 5.532, 13.133, 6.652], ["Sc", 1.975, 5.784, 6.827], ["Sc", 13.074, 0.363, 6.83], ["Sc", 4.229, 10.322, 6.964], ["Al", 9.268, 10.109, 6.966], ["Al", 8.159, 7.623, 7.18], ["Al", -0.053, 3.449, 7.182], ["Al", -1.625, 15.009, 7.219], ["Al", -3.045, 12.635, 7.316], ["S", 0.32, 7.775, 7.467], ["Al", 7.259, 5.21, 7.516], ["Al", 10.551, 1.779, 7.527], ["S", 3.599, 7.675, 7.532], ["Al", 1.88, 11.912, 7.671], ["Al", 4.946, 3.909, 7.787], ["S", 1.408, 1.843, 7.945], ["Sc", 3.298, 14.769, 7.96], ["Al", 6.82, 10.805, 8.014], ["Al", 7.948, 13.24, 8.323], ["Sc", -1.062, 5.894, 8.44], ["S", 5.974, 14.556, 8.589], ["Al", 10.015, 4.298, 8.633], ["Al", -0.522, 12.342, 8.634], ["Sc", 7.578, 2.696, 8.675], ["Al", -2.465, 10.455, 8.824], ["Al", 4.968, 1.316, 8.877], ["Sc", -3.765, 15.452, 8.975], ["Al", 6.192, 7.603, 9.007], ["Al", 8.646, 9.151, 9.268], ["Al", 3.779, 6.134, 9.287], ["Al", 1.256, 4.684, 9.491], ["Sc", 0.097, 9.402, 9.542], ["Sc", 4.964, 12.458, 9.551], ["Al", 12.256, 3.076, 9.59], ["Al", 2.71, 10.661, 9.753], ["Al", 7.311, 0.08, 9.817], ["Al", 9.822, 1.548, 9.94], ["Al", -2.405, 7.946, 9.981], ["Al", -1.231, 14.412, 10.034], ["Sc", 8.675, 6.411, 10.041], ["Al", 6.203, 4.922, 10.132], ["Al", -3.635, 12.735, 10.151], ["Sc", 3.696, 3.467, 10.392], ["Al", 5.091, 9.713, 10.418], ["Al", 7.495, 11.354, 10.504], ["Al", 1.162, 1.928, 10.533], ["Sc", 12.255, 0.355, 10.702], ["Al", 2.525, 8.232, 10.766], ["Sc", 1.262, 13.058, 10.863], ["Al", 0.079, 6.807, 10.917], ["Al", 3.642, 14.589, 10.976], ["Al", 11.137, 5.279, 11.021], ["Al", 8.663, 3.768, 11.162], ["Al", -1.194, 11.581, 11.188], ["Al", 6.188, 2.27, 11.287], ["Al", 3.673, 0.8, 11.428], ["Sc", -3.639, 10.133, 11.507], ["Al", 7.453, 8.598, 11.598], ["Al", -4.951, 14.94, 11.605], ["Sc", 5.011, 7.098, 11.677], ["Al", 2.503, 5.629, 11.889], ["Al", 6.144, 13.449, 11.937], ["Sc", 0.043, 4.116, 12.007], ["Al", 3.698, 11.919, 12.038], ["Al", 1.259, 10.421, 12.153], ["Al", 11.104, 2.612, 12.172], ["Al", -1.168, 8.956, 12.319], ["Sc", 8.607, 1.128, 12.394], ["Al", 0.016, 15.277, 12.416], ["Al", 9.912, 7.439, 12.506], ["Sc", -2.465, 13.8, 12.604], ["Al", 7.438, 5.939, 12.631], ["Al", 4.965, 4.45, 12.789], ["Al", 8.653, 12.309, 12.856], ["Al", 2.481, 2.948, 12.969], ["Sc", 6.183, 10.783, 13.001], ["Al", 3.713, 9.291, 13.104], ["Al", 0.004, 1.447, 13.129], ["Al", 4.924, 15.628, 13.326], ["Sc", 1.261, 7.785, 13.361], ["Al", 2.453, 14.109, 13.433], ["Al", -1.205, 6.298, 13.443], ["Al", 0.032, 12.634, 13.562], ["Sc", 9.882, 4.783, 13.603], ["Al", 7.405, 3.295, 13.763], ["Al", -2.417, 11.146, 13.801], ["Sc", 4.943, 1.786, 13.887], ["Al", 8.653, 9.632, 13.984], ["Al", 2.469, 0.302, 14.05], ["Al", 6.177, 8.132, 14.116], ["Sc", 7.412, 14.475, 14.264], ["Al", 3.724, 6.628, 14.277], ["Al", 1.261, 5.124, 14.44], ["Al", 4.94, 12.966, 14.449], ["Al", -1.211, 3.629, 14.578], ["Sc", 2.485, 11.465, 14.609], ["Al", 0.034, 9.976, 14.745], ["Al", 9.869, 2.124, 14.752], ["Al", 7.395, 0.617, 14.9], ["Sc", -2.429, 8.473, 14.921], ["Al", -1.212, 14.811, 15.025], ["Al", 8.654, 6.967, 15.067], ["Sc", 6.188, 5.469, 15.211], ["Al", -3.667, 13.325, 15.226], ["Al", 3.717, 3.971, 15.373], ["Al", 7.419, 11.811, 15.415], ["Sc", 1.251, 2.465, 15.549], ["Al", 4.948, 10.312, 15.576], ["Al", 12.329, 0.958, 15.701], ["Al", 2.506, 8.806, 15.729], ["Al", 0.022, 7.304, 15.888], ["Sc", 3.694, 15.139, 15.889], ["Al", 1.253, 13.647, 16.035], ["Al", 11.11, 5.806, 16.035]], "upper_crystal": {"fills_the_heights_above_A": 16.115, "vectors_A": [[-13.5538, 0.0, 0.0], [6.1608, -15.6828, 0.0], [-4.9287, -3.001, 0.3211]], "atoms_A": [["Sc", 9.878, -0.535, 15.875], ["Al", 7.414, -2.036, 16.035], ["Al", 7.414, 0.626, 14.911], ["Al", 8.646, -1.552, 13.466]]}}, "notes_on_the_results": {"doubts": ["The host has changed its form, which the added resistance includes. With the guests taken out again, r²SCAN relaxes it to 1.20 eV a repeat above the clean form, where it has 1.84 fΩ m² against the clean form's 1.77.", "The segregation energy counts from the guest as an added atom in the bulk. ", "Fewer than two of the independent searches ended on a form that r²SCAN puts within 0.03 J/m² of this one, so a lower one may well exist."]}, "run_times": ["search for the boundary's low forms, on the learned potentials NEP89, PET-MAD-XS and PET-MAD, 5 runs: 9,187 to 9,289 s each on 32 vCPUs (AMD EPYC, Intel Xeon).", "anneals by molecular dynamics, and relaxations with a learned potential, and not DFT, 2 runs (388 to 396 atoms): 676 to 709 s each on one shared H100.", "r²SCAN relaxation of a form of the boundary, in our DFT code, 21 runs (388 to 396 atoms): 142 to 950 s each on 32 vCPUs (AMD EPYC, AMD EPYC 9755, Intel Xeon).", "r²SCAN single points of the grains' perfect crystals, in our DFT code (4 atoms): 10 s on one H200.", "r²SCAN relaxation of the clean boundary, in our DFT code (388 atoms): 11 s on one H200.", "relaxations of the guest in the perfect crystal's holes, on the learned potential PET-MAD (145 atoms): 168 s on 32 vCPUs (Intel Xeon).", "r²SCAN relaxation of the guest in the perfect crystal, in our DFT code, 3 runs (145 atoms): 10 to 12 s each on one H100.", "r²SCAN single point of the perfect supercell, in our DFT code, 2 runs (144 atoms): 13 to 31 s each on one H200.", "r²SCAN single point of the guest in the perfect crystal, in our DFT code (145 atoms): 47 s on one H100.", "PBEsol relaxation of the bulk, in our DFT code (4 atoms): 6 s on 16 vCPUs (AMD EPYC).", "PBEsol single point of the guest in the perfect crystal, in our DFT code (145 atoms): 28 s on one H100.", "PBEsol single point of the perfect supercell, in our DFT code (144 atoms): 38 s on one H200.", "RPBE relaxation of the bulk, in our DFT code (4 atoms): 6 s on 16 vCPUs (AMD EPYC).", "RPBE single point of the guest in the perfect crystal, in our DFT code (145 atoms): 34 s on one H100.", "RPBE single point of the perfect supercell, in our DFT code (144 atoms): 21 s on one H200.", "r²SCAN single point of the bicrystal with its guests, in our DFT code (388 atoms): 80 s on one H100.", "r²SCAN single points of the grains' perfect crystals, in our DFT code (4 atoms): 15 s on one H100.", "PBEsol single point of the bicrystal with its guests, in our DFT code (388 atoms): 23 s on one H100.", "PBEsol single points of the grains' perfect crystals, in our DFT code (4 atoms): 11 s on one H100.", "RPBE single point of the bicrystal with its guests, in our DFT code (388 atoms): 37 s on one H100.", "RPBE single points of the grains' perfect crystals, in our DFT code (4 atoms): 14 s on one H100.", "r²SCAN single point of the bicrystal, in our DFT code (388 atoms): 67 s on one H100.", "PBEsol single point of the bicrystal, in our DFT code (388 atoms): 35 s on one H100.", "RPBE single point of the bicrystal, in our DFT code (388 atoms): 36 s on one H100.", "r²SCAN transmission in our DFT code, 3 runs (566 to 570 atoms): 938 to 1,013 s each on one H100.", "PBEsol transmission in our DFT code, 2 runs (570 atoms): 825 to 851 s each on one H100.", "LAK transmission in our DFT code, 2 runs (570 atoms): 1,071 to 1,121 s each on one H100.", "r²SCAN relaxation of the boundary with its guests taken out again, in our DFT code (380 atoms): 17 s on one H100."]}